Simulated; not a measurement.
{"formula": "C15H8ClNO2", "space_group": "P-1", "property": "relaxed structure and formation energy", "method": {"name": "r²SCAN+rVV10", "program": "dft", "known_error": "On molecular and organic crystals with hydrogen in our tests, none with a Hubbard U, it put 14 formation energies 0.1 eV per atom below their measured enthalpies, and made volumes 5% too small, on average. Its competing phases and elements may have used any of our builds. Put on one zero, their energies agreed within 0.13 meV per atom in nine of ten, but about one magnetic run in fifty ended in another state."}, "notes": ["The hull is built from a list of measured and predicted phases of these elements, in the same method. Most of those were relaxed by a learned potential and then loosely by DFT, which in a few left the potential's cell as it was.", "The formation energy leaves out zero-point energy, which matters with so much hydrogen.", "The cohesive energy is relative to free atoms, and not to free molecules.", "An organic compound can lie far above the hull and still keep, since its bonds change only over high barriers.", "The groups are judged by their atoms' distances, and leave out bonds to metals.", "A label such as C1 counts that element's sites, in the structure's order.", "The formation energy is relative to graphite, H₂ molecules, O₂ molecules, N₂ molecules and Cl₂ molecules.", "Our list of phases has no other structure of this formula, so none was compared.", "In a crystal of molecules, the gap in r²SCAN+rVV10 was typically 35 to 45% narrower than by G₀W₀ in our tests."], "structure": {"cell": {"a": 7.392, "b": 7.659, "c": 9.672, "alpha": 83.7, "beta": 84.61, "gamma": 87.49}, "sites": [["C", "2i", -0.0034, 0.48, 0.308], ["C", "2i", 0.0271, 0.4055, 0.8139], ["C", "2i", 0.028, 0.9903, 0.2884], ["C", "2i", 0.1185, 0.7583, 0.9679], ["C", "2i", 0.1176, 0.0737, 0.1689], ["C", "2i", 0.1298, 0.6399, 0.095], ["C", "2i", 0.1357, 0.8936, 0.3823], ["C", "2i", 0.1669, 0.4126, 0.3363], ["C", "2i", 0.2026, 0.3369, 0.8459], ["C", "2i", 0.2106, 0.2304, 0.9664], ["C", "2i", 0.3016, 0.5699, 0.1259], ["C", "2i", 0.3062, 0.0621, 0.1453], ["C", "2i", 0.3208, 0.456, 0.2446], ["C", "2i", 0.3241, 0.8864, 0.3565], ["C", "2i", 0.4163, 0.972, 0.2377], ["H", "2i", 0.1182, -0.0003, 0.6922], ["H", "2i", 0.0731, 0.8248, 0.477], ["H", "2i", 0.1222, 0.5554, 0.6215], ["H", "2i", 0.1825, 0.3234, 0.43], ["H", "2i", 0.3244, 0.3709, 0.7793], ["H", "2i", 0.417, 0.608, 0.0532], ["H", "2i", 0.4534, 0.3983, 0.2654], ["H", "2i", 0.4374, 0.0286, 0.7804], ["O", "2i", 0.2453, 0.8083, 0.8837], ["O", "2i", 0.3621, 0.1567, 0.0209], ["N", "2i", 0.0593, 0.1828, 0.0551], ["Cl", "2i", 0.451, 0.7651, 0.4781]], "relaxed_in": "r²SCAN+rVV10", "before_relaxation": {"source": "a measured one from the Crystallography Open Database", "space_group": "P-1", "cell": {"a": 7.61, "b": 7.87, "c": 9.857, "alpha": 81.89, "beta": 83.27, "gamma": 85.5}, "sites": [["C", "2i", 0.0022, 0.4784, 0.3019], ["C", "2i", 0.0222, 0.4056, 0.8171], ["C", "2i", 0.034, 0.9871, 0.2861], ["C", "2i", 0.1157, 0.7623, 0.9669], ["C", "2i", 0.1198, 0.0733, 0.1692], ["C", "2i", 0.1287, 0.6432, 0.0934], ["C", "2i", 0.141, 0.8931, 0.3788], ["C", "2i", 0.1701, 0.4157, 0.3308], ["C", "2i", 0.197, 0.3411, 0.8496], ["C", "2i", 0.2058, 0.2352, 0.9672], ["C", "2i", 0.2984, 0.5771, 0.1252], ["C", "2i", 0.3023, 0.0662, 0.1461], ["C", "2i", 0.3177, 0.4634, 0.2423], ["C", "2i", 0.3238, 0.8897, 0.3538], ["C", "2i", 0.4111, 0.9769, 0.2368], ["H", "2i", 0.089, 0.0085, 0.6976], ["H", "2i", 0.0888, 0.8314, 0.4589], ["H", "2i", 0.0958, 0.5567, 0.6381], ["H", "2i", 0.1841, 0.3404, 0.411], ["H", "2i", 0.2983, 0.3717, 0.7917], ["H", "2i", 0.398, 0.6107, 0.0665], ["H", "2i", 0.43, 0.4185, 0.262], ["H", "2i", 0.4659, 0.0247, 0.7792], ["O", "2i", 0.2372, 0.8159, 0.8842], ["O", "2i", 0.3566, 0.1633, 0.0222], ["N", "2i", 0.0599, 0.1822, 0.0565], ["Cl", "2i", 0.4492, 0.7687, 0.4738]]}}, "values": {"formation_energy_eV_per_atom": -0.114, "energy_above_hull_meV_per_atom": 280, "cohesive_energy_eV_per_atom": 5.53, "band_gap_eV": 2.63, "gap_is_direct": false, "least_direct_gap_eV": 2.65, "density_g_per_cm3": 1.65, "volume_Å3_per_atom": 10.03, "magnetic_order": "none", "covalent_groups_of_non_metals_per_formula_unit": {"C15H8ClNO2": 1}, "dimensions_of_bonding": 0, "is_polar": false, "nearest_neighbours_Å": {"C–H": 1.08, "C–O": 1.23, "C–C": 1.35, "C–N": 1.38, "C–Cl": 1.74}, "neighbours": {"C1, C3, C7, C8, C9, C11, C13 and C15": "1 H at 1.08 to 1.09 Å and 2 C at 1.35 to 1.43 Å (C–C–C 115 to 121°)", "C2 and C6": "3 C at 1.40 to 1.45 Å", "C4 and C10": "1 O at 1.23 to 1.36 Å, 1 N at 1.38 to 1.40 Å and 1 C at 1.35 to 1.45 Å", "C5": "2 C at 1.38 and 1.39 Å and 1 N at 1.40 Å", "C12": "1 O at 1.37 Å and 2 C at 1.37 and 1.39 Å", "C14": "2 C at 1.39 Å (123° apart) and 1 Cl at 1.74 Å", "H1, H2, H3, H4, H5, H6, H7 and H8": "1 C at 1.08 to 1.09 Å", "O1": "1 C at 1.23 Å", "O2": "2 C at 1.36 and 1.37 Å (107° apart)", "N": "3 C (1 at 1.38 and 2 at 1.40 Å)", "Cl": "1 C at 1.74 Å"}, "lowest_mixture_of_other_formulas": [{"formula": "C", "share_of_atoms": 0.556}, {"formula": "H2O", "space_group": "R-3", "share_of_atoms": 0.222, "formation_energy_eV_per_atom": -1.067, "structure_is_from": "the Materials Project"}, {"formula": "NH4Cl", "space_group": "P-43m", "share_of_atoms": 0.222, "formation_energy_eV_per_atom": -0.706, "structure_is_from": "the Materials Project"}], "energy_above_that_mixture_meV_per_atom": 280}, "measured": ["Measured at an unlisted temperature: a = 7.610 Å, b = 7.870 Å, c = 9.857 Å, α = 81.89°, β = 83.27° and γ = 85.50° (Acta Crystallographica E, 2001; COD 2200676). The relaxed volume is 6.5% smaller. In the measured cell, the relaxed fractional coordinates put every atom but H within 0.09 Å of its measured place, and every H within 0.25 Å. A measured place of H is often rough, above all where it was found with X-rays, which hardly see H and put it too near the atom that it is bonded to."], "notes_on_the_results": {"notes": ["DFT reaches this structure both by itself and after a learned potential has taken the relaxation's first steps. No distortion of lower symmetry was looked for, except any that an order of spins or orbitals brings, so the crystal may be unstable against one.", "Its volume ends 7% smaller than in the measured structure from which it began. The calculation leaves out thermal and zero-point expansion.", "The strongest bonds, judged by their lengths, form separate C₁₅H₈O₂NCl groups, and the shortest contact between those is H–H at 2.29 Å. Between atoms other than H it is C–O at 3.09 Å.", "No moments survive from a start with parallel spins.", "The band gap is indirect, from Γ to a point near k = (−0.22, 0.21, 0.24). The least direct gap lies at Γ. Here k is in the reciprocal axes of the conventional cell."]}, "run_times": {"relaxation_and_ground_state": ["The learned potential PET-MAD, first guess at the structure, which DFT may not use (54 atoms): 36 s on 4 vCPUs (AMD EPYC).", "r²SCAN+rVV10 single point, 2 runs (54 atoms, 18 k-points, spin-polarised): 13 s each on 16 vCPUs (AMD EPYC).", "r²SCAN+rVV10 relaxation, 4 runs (54 atoms): from 8 s (18 k-points, 2 steps) to 36 s (18 k-points, 15 steps) on 16 vCPUs (AMD EPYC), summing to 91 s.", "r²SCAN+rVV10 single point with band energies, 3 runs (54 atoms, 18 k-points): from 10 s (bands at 15 k-points) to 28 s (bands at 89 k-points) on 16 vCPUs (AMD EPYC), summing to 50 s.", "Together these used 47 vCPU-minutes."]}}